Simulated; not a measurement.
{"formula": "SnO(SO4)", "space_group": "C2/c", "property": "Seebeck coefficient against doping and temperature", "of": {"carriers": "holes"}, "method": {"name": "Boltzmann equation at a constant relaxation time, on r²SCAN's bands with spin–orbit coupling", "program": "The DFT code and BoltzTraP2 26.3.1", "known_error": "In our only tests with gaps over 1 eV in r²SCAN, on three oxides and TiCoSb, whose gaps reach 2.2 eV, it fell short of all 14 measured coefficients, typically by a third."}, "notes": ["BoltzTraP2 interpolated the bands from 146 k-points that symmetry leaves distinct, and misses further points near the edges by about 1 meV.", "Each mass is that of one parabolic band with as many holes and the same conductivity or Seebeck coefficient.", "While one sign of carrier conducts, the coefficient depends on how the relaxation time changes with energy, and not on its length. The second set of values has scattering in proportion to the density of states, which in doped crystals missed measurements by more, nearly always falling short, and sometimes had the wrong sign.", "Doping only moves the Fermi level in the static crystal's bands, which is crude at 10²¹ per cm³. Phonon drag and polarons are left out, and whether the crystal can be so doped or so heated isn't calculated.", "The remaining notes are on the crystal's structure and ground state.", "The gap in r²SCAN is typically 20 to 30% too narrow, by our tests."], "caution": "Some of these results are doubtful; see the notes after them.", "values": {"net_doping_per_cm3": [1e+18, 1e+19, 1e+20, 1e+21], "seebeck_coefficient_microvolt_per_K": {"300 K": [789, 590, 392, 191], "600 K": [815, 617, 418, 215], "900 K": [832, 634, 435, 233]}, "seebeck_coefficient_with_scattering_by_density_of_states_microvolt_per_K": {"300 K": [794, 595, 397, 202], "600 K": [823, 625, 426, 223], "900 K": [834, 636, 437, 234]}, "seebeck_coefficient_by_axis_microvolt_per_K": {"best conducting": {"300 K": [794, 596, 398, 197], "600 K": [817, 619, 420, 216], "900 K": [828, 629, 430, 228]}, "second": {"300 K": [763, 565, 366, 164], "600 K": [801, 603, 404, 204], "900 K": [838, 639, 441, 243]}, "third": {"300 K": [779, 580, 381, 175], "600 K": [848, 651, 453, 260], "900 K": [950, 752, 555, 364]}}, "conductivity_over_relaxation_time_1e18_per_ohm_m_s": {"300 K": [0.004, 0.04, 0.4, 3.8], "600 K": [0.0032, 0.032, 0.32, 3.1], "900 K": [0.0026, 0.026, 0.26, 2.4]}, "conductivity_over_relaxation_time_by_axis_1e18_per_ohm_m_s": {"best conducting": {"300 K": [0.0096, 0.096, 0.96, 9.5], "600 K": [0.0081, 0.081, 0.81, 7.8], "900 K": [0.0064, 0.064, 0.64, 6.1]}, "second": {"300 K": [0.0021, 0.021, 0.21, 1.9], "600 K": [0.0014, 0.014, 0.14, 1.3], "900 K": [0.0011, 0.011, 0.11, 1.0]}, "third": {"300 K": [0.00021, 0.0021, 0.021, 0.21], "600 K": [0.00017, 0.0017, 0.017, 0.17], "900 K": [0.0002, 0.002, 0.02, 0.2]}}, "fermi_level_below_the_valence_band_top_eV": {"300 K": [-0.19, -0.13, -0.07, 0.0], "600 K": [-0.41, -0.29, -0.17, -0.04], "900 K": [-0.65, -0.47, -0.29, -0.1]}, "conductivity_mass_in_electron_masses": {"300 K": [7.1, 7.1, 7.1, 7.3], "600 K": [8.7, 8.7, 8.7, 9.1], "900 K": [11, 11, 11, 12]}, "seebeck_mass_in_electron_masses": {"300 K": [9.8, 9.8, 9.8, 8.9], "600 K": [6.0, 6.0, 6.0, 5.5], "900 K": [4.6, 4.6, 4.6, 4.3]}, "highest_power_factor_over_relaxation_time_1e10_W_per_m_K2_s": {"300 K": 14, "600 K": 14, "900 K": 13}, "doping_at_that_power_factor_per_cm3": {"300 K": 1e+21, "600 K": 1e+21, "900 K": 1e+21}, "seebeck_coefficient_at_that_power_factor_microvolt_per_K": {"300 K": 191, "600 K": 215, "900 K": 233}, "gap_of_these_bands_eV": 3.75}, "structure": {"cell": {"a": 6.978, "b": 8.288, "c": 7.085, "beta": 115.76}, "sites": [["Sn", "4a", 0, 0, 0], ["S", "4e", 0, 0.3361, 0.25], ["O", "4e", 0, 0.9103, 0.25], ["O", "8f", 0.0891, 0.2345, 0.1355], ["O", "8f", 0.1696, 0.4394, 0.4004]], "relaxed_in": "r²SCAN", "starting_structure": "a calculated one from the Alexandria database"}, "ground_state": {"method": "r²SCAN", "program": "dft", "energy_above_hull_meV_per_atom": 24, "magnetic_order": "none"}, "notes_on_the_results": {"notes": ["The holes are so heavy that they may hop rather than move in bands, which the calculation assumes.", "The bands have a gap of 3.75 eV, against a gap of 3.74 eV without spin–orbit coupling.", "Within 0.3 eV of their top, the valence bands have maxima at the zone-boundary point k = (0.5, 0.5, 0) (one valley) and at a point near k = (0.64, 0, −0.58) (2 valleys, 0.22 eV lower). Here k is in the reciprocal axes of the conventional cell. Valleys with a barrier of under 15 meV between them count as one.", "The values without an axis are for grains of all orientations side by side. In so low a symmetry the axes are the conductivity's principal ones, which are found anew at each doping and temperature. It can conduct under 5% as well along the third as it does at best, so the coefficient there is of little use.", "The highest power factor is sought among the dopings of 10¹⁷ to 10²¹ per cm³ that give the coefficient the carriers' own sign, and leave the Fermi level within 0.5 eV of the gap. At 300, 600 and 900 K it is still rising at one of those limits."]}, "run_times": {"this_property": ["r²SCAN+SOC single point with band energies, 3 runs (14 atoms, 63 k-points): from 9 s (bands at 34 k-points) to 24 s (bands at 72 k-points) on 16 vCPUs, summing to 49 s.", "BoltzTraP2, band interpolation and Boltzmann transport (14 atoms, 10 bands, 146 irreducible k-points): 7 s on 4 vCPUs (Intel Xeon).", "BoltzTraP2, band interpolation and search for valleys (14 atoms, 10 bands, 146 irreducible k-points): 4 s on 4 vCPUs (Intel Xeon).", "Together these used 14 vCPU-minutes."]}}